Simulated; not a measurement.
{"formula": "Ca2MgCu3Sn4", "space_group": "P-4m2", "property": "Bader charges", "method": {"name": "r²SCAN, with Bader's analysis of the density", "program": "our DFT code", "known_error": "In our tests on over 100 crystals, our DFT code's and VASP's mean charges of an element differed by 0.01 e in the median, and by about 0.3 e at most, in perchlorates, where our DFT code's match a calculation with all the electrons."}, "notes": ["Sites are numbered by element in the order of the structure's list, and are given only where an element's atoms differ by 0.05 e or more.", "A Bader charge is not an oxidation state: in a salt it's usually smaller, and in an alloy it also counts how the atoms share the space.", "Our own script averages the atoms' charges, and gives any maximum of the density on a bond between two like atoms of a non-metal or metalloid to those atoms.", "Electrons between the atoms, as in an electride, count as an atom's unless the density has a maximum there.", "The values leave out spin–orbit coupling."], "values": {"mean_charges_e": {"Ca": 1.42, "Mg": 1.52, "Cu": -0.48, "Sn": -0.73}, "charges_of_unlike_sites_e": {"Cu1": -0.43, "Cu2": -0.5, "Sn1": -0.16, "Sn2": -0.16, "Sn3": -1.3}, "mean_basin_volumes_Å3": {"Ca": 15.2, "Mg": 6.8, "Cu": 19.6, "Sn": 31.1}}, "structure": {"cell": {"a": 4.346, "c": 11.666}, "sites": [["Ca", "2g", 0, 0.5, 0.256], ["Mg", "1a", 0, 0, 0], ["Cu", "1b", 0.5, 0.5, 0], ["Cu", "2g", 0, 0.5, 0.6353], ["Sn", "1c", 0.5, 0.5, 0.5], ["Sn", "1d", 0, 0, 0.5], ["Sn", "2g", 0, 0.5, 0.853]], "relaxed_in": "r²SCAN", "starting_structure": "a calculated one from the Alexandria database"}, "ground_state": {"method": "r²SCAN", "program": "our DFT code", "energy_above_hull_meV_per_atom": 50, "magnetic_order": "none"}, "run_times": {"this_property": ["Our DFT code, r²SCAN single point with Bader charges (10 atoms, 384 k-points): 28 s on 4 vCPUs (AMD EPYC)."]}}